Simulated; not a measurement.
{"formula": "Ni2V2O7", "space_group": "P2_1/c", "property": "vacancy", "of": {"defect": "Ni vacancy", "site": ["Ni", "4e", 0.3035, 0.1127, 0.1792], "charge": 0}, "method": {"name": "r²SCAN+U (U = 2.4 eV on Ni and 1 eV on V) supercell, relaxed in a fixed cell", "program": "dft", "known_error": ""}, "notes": ["It is in an antiferromagnetic supercell of 88 atoms that repeats every 10.4 Å.", "With a U, the energy of elemental Ni has a shift that is fitted to measured formation enthalpies.", "In the compound the chemical potential of Ni is at most its element's, and wherever it is lower, the vacancy costs less by as much.", "Only the neutral defect was calculated, though in a crystal with a gap a charged one may cost less.", "An element's sites are numbered in the order in which the structure lists them.", "The remaining notes are on the crystal's structure and ground state.", "In our tests on oxides of divalent Mn or Ni, the gap in r²SCAN with a U was mostly too narrow, by up to 1.8 eV.", "r²SCAN+U can choose the wrong magnetic order, or give one to a crystal that really has none."], "caution": "The crystal's structure or ground state is in some doubt; see the notes after the results.", "values": {"formation_energy_with_its_atom_put_in_its_element_eV": 5.3, "element_as": "Ni's fitted energy", "change_of_net_moment_muB": 0.0}, "structure": {"cell": {"a": 6.533, "b": 8.295, "c": 9.361, "beta": 99.97}, "sites": [["Ni", "4e", 0.1463, 0.1215, 0.4633], ["Ni", "4e", 0.3035, 0.1127, 0.1792], ["V", "4e", 0.1942, 0.0191, 0.8128], ["V", "4e", 0.362, 0.7404, 0.0315], ["O", "4e", 0.0282, 0.0836, 0.2477], ["O", "4e", 0.1467, 0.6206, 0.9933], ["O", "4e", 0.1691, 0.1307, 0.9599], ["O", "4e", 0.2557, 0.1416, 0.6813], ["O", "4e", 0.3207, 0.6256, 0.6519], ["O", "4e", 0.3961, 0.6305, 0.3763], ["O", "4e", 0.4272, 0.1262, 0.3949]], "relaxed_in": "r²SCAN+U (U = 2.4 eV on Ni and 1 eV on V)", "starting_structure": "a measured one from the Crystallography Open Database"}, "ground_state": {"method": "r²SCAN+U", "program": "dft", "energy_above_hull_meV_per_atom": 0, "magnetic_order": "antiferromagnetic", "kind_of_order_is_decided_in_this_method": false}, "notes_on_the_results": {"notes": ["Of the sites that DFT relaxed, the cheapest is Ni2.", "Relaxing moves the nearest atoms: 6 O by 0.09 to 0.31 Å outwards.", "The crystal's gap in r²SCAN+U is 2.82 eV, and the vacancy leaves 2.0 empty states in it, about 0.7 eV above the valence band, and 2.0 empty states in it, about 2.3 eV above the valence band. Further empty levels lie down to about 0.2 eV under the conduction band.", "If Ni's charge in the crystal is +2, as was assumed, its vacancy leaves two holes. A U can hold them on single atoms, so relaxations were started with them on chosen atoms, and with none chosen. In the lowest, they go partly to 1 Ni at 3.0 Å and 1 Ni at 5.1 Å from the empty site. The moment within those atoms' spheres is 1.0 to 1.1 μB, against 1.7 in the crystal. Of the four starts, one ended in that state. The start on 2 Ni at 3.0 Å ended with them partly on 2 Ni at 3.0 Å, 0.05 eV higher, and with a net moment of 2.0 μB in the cell against the lowest's 0.0. The start on 1 Ni at 4.9 Å and 1 Ni at 5.2 Å ended with them partly on 1 Ni at 4.9 Å and 1 Ni at 5.2 Å, 0.16 eV higher, and with a net moment of 4.0 μB in the cell against the lowest's 0.0. The start with none chosen ended with them partly on 1 Ni at 3.0 Å and 1 Ni at 4.9 Å, 0.08 eV higher, and with a net moment of 2.0 μB in the cell against the lowest's 0.0. No start put a lone hole on a single anion. Other placements may be lower.", "A learned potential (PET-OMat) gave DFT its first guesses. It also pushed the atoms around this vacancy to look for other minima, and found two low ones. None of those led DFT to a clearly lower form. Two further starting structures for DFT, on one of the sites, had a new bond between two of the vacancy's anions. Those gave no clearly lower form. Also relaxed: Ni1, 0.03 eV higher (its largest move is O's 0.18 Å); Ni2 from a pushed guess, 0.69 eV higher (its largest move is O's 0.87 Å and its shortest new contact is O–O at 1.39 Å); Ni2 from another pushed guess, 1.20 eV higher (its largest move is O's 0.86 Å and its shortest new contact is O–O at 1.43 Å); Ni2 from a starting structure with bonded anions, 2.17 eV higher; Ni2 from a starting structure with bonded anions, 2.90 eV higher.", "The remaining notes are on the crystal's structure and ground state.", "The magnetic order is undecided, since the lowest states are too close to rank with confidence."]}, "run_times": {"this_property": ["The learned potential PET-OMat, relaxations of a supercell with a vacancy (87 atoms, 2 defect positions): 4.5 min on 16 vCPUs (AMD EPYC).", "r²SCAN+U relaxation in a fixed cell, 21 runs (9 k-points, spin-polarised): from 1.7 min (88 atoms, 5 steps) to 5.3 min (87 atoms, 13 steps) on 16 vCPUs, summing to 76 min.", "r²SCAN+U single point, 2 runs (44 atoms, spin-polarised): 89 s (18 k-points) and 2.3 min (32 k-points) on 4 vCPUs (Intel Xeon 6975P-C).", "r²SCAN+U single point, 2 runs (87 atoms, 16 k-points, spin-polarised): 1.7 to 2.3 min each on 16 vCPUs (AMD EPYC).", "Together these used 23 vCPU-hours.", "Its runs, timed or not, include those on the perfect crystal, but not any shared ones behind its element's energy."]}}